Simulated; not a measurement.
{"formula": "Nb2Co3B2", "space_group": "C2/m", "property": "plasma frequency and Fermi velocity", "method": {"name": "r²SCAN", "program": "The DFT code and BoltzTraP2 26.3.1", "known_error": "In our tests on 28 metals, its plasma frequencies missed the measured ones by 13% in the median and were mostly too high, most of all in the magnets Fe and FeSn, at 1.7 and 2.6 times the measured."}, "notes": ["BoltzTraP2 interpolated the bands from 427 irreducible k-points. The sums over the Fermi surface are at 300 K, without spin–orbit coupling. The plasma frequency is Drude's, unscreened. All electrons are taken to have one mean free path λ, which isn't calculated. Correlations that make electrons heavier are left out.", "These are the figures of the magnetic order that is given, and can change much with that order.", "The remaining notes are on the crystal's structure and ground state.", "r²SCAN puts the magnetic metals Cr, Fe and Co too low in energy beside many of their compounds, so one that has been made can seem unstable, most of all where that element is among its competing phases.", "r²SCAN can give a metal moments that are too large, or that the real one lacks, and can choose the wrong order."], "structure": {"cell": {"a": 8.649, "b": 3.119, "c": 6.219, "beta": 114.63}, "sites": [["Nb", "4i", 0.3591, 0, 0.2127], ["Co", "2a", 0, 0, 0], ["Co", "4i", 0.1286, 0, 0.4346], ["B", "4i", 0.3518, 0, 0.7912]], "relaxed_in": "r²SCAN", "starting_structure": "a calculated one from the Open Quantum Materials Database"}, "values": {"plasma_frequency_eV": 2.98, "rms_fermi_velocity_1e5_m_per_s": 2.5, "resistivity_times_mean_free_path_1e-16_ohm_m2": 15.1, "lowest_plasma_frequency_eV": 2.56, "highest_plasma_frequency_eV": 3.47, "resistivity_times_mean_free_path_along_best_axis_1e-16_ohm_m2": 11.6, "resistivity_times_mean_free_path_along_worst_axis_1e-16_ohm_m2": 20.3}, "ground_state": {"method": "r²SCAN", "program": "dft", "energy_above_hull_meV_per_atom": 68, "magnetic_order": "antiferromagnetic"}, "notes_on_the_results": {"notes": ["The plasma frequency is 3.47 eV along b, 2.81 at 9° from c and 2.56 at 9° from the normal to the bc plane, with a root mean square of 2.98. On their own k-mesh, these sums have 0.59 states per eV and atom at the Fermi level.", "The resistivity times λ is 11.6 × 10⁻¹⁶ Ω m² along b, 15.9 at 5° from c and 20.3 at 5° from the normal to the bc plane, with a harmonic mean of 15.1."]}, "run_times": {"this_property": ["r²SCAN single point with band energies, 3 runs (14 atoms, 768 k-points, spin-polarised): from 34 s (bands at 138 k-points) to 47 s (bands at 427 k-points) on 16 vCPUs (AMD EPYC), summing to 2.1 min.", "BoltzTraP2, band interpolation and Boltzmann transport, 2 runs (14 atoms): 5 s (14 bands, 138 irreducible k-points) and 7 s (12 bands, 427 irreducible k-points) on 4 vCPUs (AMD EPYC).", "Together these used 35 vCPU-minutes."]}}